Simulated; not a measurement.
{"formula": "Hf3Ni2IrGa3", "space_group": "P-62m", "property": "electric field gradients and quadrupole couplings", "method": {"name": "r²SCAN", "program": "our DFT code", "known_error": "These runs use's own PAW data, which differ from the ground state's."}, "notes": ["The gradients are for atoms at rest. Vzz is the tensor's principal value of largest size. A coupling is the size of eQVzz/h, for the isotope's tabulated quadrupole moment Q (Stone, IAEA, INDC(NDS)-0833, 2021).", "Spin–orbit coupling is left out, which can move the gradients at and beside Hf and Ir. In our tests it moved some heavy elements' by next to nothing, and Bi's in Bi₂Se₃ by over half."], "caution": "Some of these results are doubtful; see the notes after them.", "structure": {"cell": {"a": 6.949, "c": 3.406}, "sites": [["Hf", "3f", 0.3992, 0, 0], ["Ni", "2d", "1/3", "2/3", 0.5], ["Ir", "1a", 0, 0, 0], ["Ga", "3g", 0.7235, 0, 0.5]], "relaxed_in": "r²SCAN", "starting_structure": "a calculated one from the Open Quantum Materials Database"}, "values": {"sites": {"Hf": {"Vzz_1e21_V_per_m2": -3.44, "asymmetry": 0.76, "isotope": "177Hf", "quadrupole_coupling_size_MHz": 280, "highest_NQR_line_MHz": 56.3}, "Ni": {"Vzz_1e21_V_per_m2": 5.9, "asymmetry": 0.0, "isotope": "61Ni", "quadrupole_coupling_size_MHz": 23.1, "highest_NQR_line_MHz": 11.6}, "Ir": {"Vzz_1e21_V_per_m2": 33.1, "asymmetry": 0.0, "Vzz_axis": "along c", "isotope": "191Ir", "quadrupole_coupling_size_MHz": 654, "highest_NQR_line_MHz": 327}, "Ga": {"Vzz_1e21_V_per_m2": 3.67, "asymmetry": 0.22, "isotope": "69Ga", "quadrupole_coupling_size_MHz": 15.2, "highest_NQR_line_MHz": 7.64}}}, "ground_state": {"method": "r²SCAN", "program": "our DFT code", "energy_above_hull_meV_per_atom": 58, "magnetic_order": "none"}, "notes_on_the_results": {"notes": ["By Löwdin's projections in our DFT code, Ir's d orbitals hold 8.03 electrons, and dxy + dx²−y² − (dxz + dyz)/2 − dz² is −0.01, with z along the axis of Vzz. These counts move charge from anions to cations, so they compare only between sites with like neighbours, and to about 0.03 electron. A positive imbalance makes Vzz more positive, but uneven p orbitals, which aren't counted, often outweigh it.", "The gradient at Ir is less sure than the known error says.", "The gradient at Ni is less sure than the known error says. In our repeats of gradients over 0.3 × 10²¹ V/m² that passed our other checks, our DFT code's and VASP's sizes differed by over a quarter at 17 of 48 sites of Ni, against 4% of the sites of most other elements.", "At Hf, Ni and Ga, a coarser mesh of k-points may change the gradient by up to a quarter, or by 0.04 × 10²¹ V/m² where it is small."]}, "run_times": {"this_property": ["Our DFT code, r²SCAN single point with electric field gradients (9 atoms, 3,456 k-points): 2.9 min on 4 vCPUs (Intel Xeon).", "Our DFT code, r²SCAN single point with electric field gradients on a coarser k-mesh as a check (9 atoms, 1,539 k-points): 1.9 min on 4 vCPUs (Intel Xeon).", "Our DFT code, r²SCAN single point (9 atoms, 735 k-points): 45 s on 4 vCPUs (AMD EPYC).", "Together these used 22 vCPU-minutes."]}}